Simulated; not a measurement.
{"formula": "SrF", "space_group": "Fddd", "property": "plasma frequency and Fermi velocity", "method": {"name": "r²SCAN", "program": "The DFT code and BoltzTraP2 26.3.1", "known_error": "In our tests on 28 metals, its plasma frequencies missed the measured ones by 13% in the median and were mostly too high, most of all in the magnets Fe and FeSn, at 1.7 and 2.6 times the measured."}, "notes": ["BoltzTraP2 interpolated the bands from 175 irreducible k-points. The sums over the Fermi surface are at 300 K, without spin–orbit coupling. The plasma frequency is Drude's, unscreened. All electrons are taken to have one mean free path λ, which isn't calculated. Correlations that make electrons heavier are left out."], "values": {"plasma_frequency_eV": 1.62, "rms_fermi_velocity_1e5_m_per_s": 3.05, "resistivity_times_mean_free_path_1e-16_ohm_m2": 59.3, "lowest_plasma_frequency_eV": 1.32, "highest_plasma_frequency_eV": 1.86, "resistivity_times_mean_free_path_along_best_axis_1e-16_ohm_m2": 47.7, "resistivity_times_mean_free_path_along_worst_axis_1e-16_ohm_m2": 83.5}, "structure": {"origin_choice": 2, "cell": {"a": 8.126, "b": 8.962, "c": 11.636}, "sites": [["Sr", "16f", 0.125, 0.3508, 0.125], ["F", "16g", 0.125, 0.125, 0.2513]], "relaxed_in": "r²SCAN", "starting_structure": "a calculated one from the Alexandria database"}, "ground_state": {"method": "r²SCAN", "program": "dft", "energy_above_hull_meV_per_atom": 83, "magnetic_order": "none"}, "notes_on_the_results": {"notes": ["The plasma frequency is 1.86 eV along c, 1.63 along a and 1.32 along b, with a root mean square of 1.62. On their own k-mesh, these sums have 0.29 states per eV and atom at the Fermi level.", "The resistivity times λ is 47.7 × 10⁻¹⁶ Ω m² along c, 56.8 along a and 83.5 along b, with a harmonic mean of 59.3."]}, "run_times": {"this_property": ["r²SCAN single point with band energies (8 atoms, 200 k-points, bands at 79 k-points): 21 s on 4 vCPUs (Intel Xeon).", "r²SCAN single point with band energies, 2 runs (8 atoms, 200 k-points): 14 s (bands at 175 k-points) and 15 s (bands at 320 k-points) on 16 vCPUs (Intel Xeon).", "BoltzTraP2, band interpolation and Boltzmann transport, 2 runs (8 atoms, 3 bands): 3 s (79 irreducible k-points) and 3 s (175 irreducible k-points) on 4 vCPUs (AMD EPYC).", "Together these used 9.5 vCPU-minutes."]}}